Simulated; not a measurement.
{"formula": "SrGa2Ge2", "space_group": "Pnma", "property": "band gap", "method": {"name": "HSE06, without phonons or spin–orbit coupling", "program": "dft", "known_error": "In our tests HSE06 closed several narrow gaps, of up to 0.3 eV, and an optical one of 0.75 eV. A zero can also be false where the real crystal has a lower symmetry."}, "values": {"band_gap_eV": 0.0}, "structure": {"cell": {"a": 10.046, "b": 4.248, "c": 10.746}, "sites": [["Sr", "4c", 0.2494, 0.25, 0.1716], ["Ga", "4c", 0.0427, 0.25, 0.8715], ["Ga", "4c", 0.1121, 0.25, 0.4494], ["Ge", "4c", 0.3617, 0.25, 0.4582], ["Ge", "4c", 0.4734, 0.25, 0.8493]], "relaxed_in": "r²SCAN", "starting_structure": "a calculated one from the Alexandria database"}, "ground_state": {"method": "r²SCAN", "program": "dft", "energy_above_hull_meV_per_atom": 20, "band_gap_eV": 0.0, "magnetic_order": "none"}, "notes_on_the_results": {"notes": ["The valence and conduction bands overlap, by at least 0.48 eV."]}, "run_times": {"this_property": ["HSE06 single point with band energies (20 atoms, 32 k-points, bands at 5 k-points): 65 s on 32 vCPUs (Intel Xeon)."]}}